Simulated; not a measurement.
{"formula": "CaAgScS3", "space_group": "P2_1/m", "property": "point defect", "of": {"defect": "S vacancy", "site": ["S", "2e", 0.6905, 0.25, 0.9583]}, "method": {"name": "DD-RSH-CAM supercell at one k-point, with the atoms held where r²SCAN left them after a search in PBEsol, and corrected for its size", "program": "VASP 6.6.1, with our DFT code for the band gap and the permittivities, and pydefect 0.10.1 for the correction", "known_error": "Seven anion vacancies' levels were 0.2 eV from measured ones on average."}, "notes": ["Charges from +2 to 0 were calculated, in a supercell of 48 atoms whose images lie 10.0 Å apart. There, at one mean-value k-point, away from Γ, VASP relaxed nine defect structures with PBEsol, and then, with r²SCAN, the best at each charge that the defect held. A relaxation stops, often at its first step in the second functional, once it is predicted to gain under 4 meV more in the first or 8 meV in the second, and that gain is counted. One that runs out of steps may have up to 50 meV left. The size correction (after Kumagai and Oba) uses a static permittivity of 16 to 30 by axis. Of three sites it is on the one that is lowest at a charge of +2, by 0.54 and 0.77 eV in PBEsol. Its other charges were started only there, and on another site its levels may differ.", "Only the nearest neighbours are listed, so longer bonds may be left out.", "The remaining notes are on the crystal's structure and ground state.", "r²SCAN puts Cu's and Ag's filled d levels too high, so such a compound's gap is typically 0.6 to 1.1 eV too narrow, and can close."], "caution": "Some of these results are doubtful; see the notes after them.", "structure": {"cell": {"a": 7.275, "b": 3.821, "c": 9.247, "beta": 106.5}, "sites": [["Ag", "2e", 0.112, 0.25, 0.0909], ["Ca", "2e", 0.26, 0.25, 0.7899], ["Sc", "2e", 0.6886, 0.25, 0.6536], ["S", "2e", 0.0659, 0.25, 0.3445], ["S", "2e", 0.567, 0.25, 0.3654], ["S", "2e", 0.6905, 0.25, 0.9583]], "relaxed_in": "r²SCAN", "starting_structure": "a calculated one from the Open Quantum Materials Database"}, "values": {"host_band_gap_eV": 1.99, "stable_charges": [2, 0], "further_charges_may_be_stable": true, "transition_levels": [{"charges": "+2/0", "above_valence_band_eV": 0.47, "below_conduction_band_eV": 1.52}]}, "ground_state": {"method": "r²SCAN", "program": "our DFT code", "energy_above_hull_meV_per_atom": 80, "magnetic_order": "none"}, "notes_on_the_results": {"notes": ["From another starting structure this defect rearranged the whole cell, so a lower form exists, its energies are upper limits, and its levels may be wrong.", "VASP then ran DD-RSH-CAM on three of the defect's structures and on the perfect cell, with the atoms held. Those are the states that were stable in r²SCAN or might become so, and the hybrid hasn't tested any other charge. The valence-band top is the perfect cell's highest level, moved by r²SCAN's step from its k-point to the true top, and the gap of 2.0 eV is DD-RSH-CAM's by our DFT code. DD-RSH-CAM's share of exact exchange falls from 100% at short range to 15% at long range, which is the inverse of the crystal's electronic permittivity, and is half way between at 0.4 Å.", "As the Fermi level rises through the gap, the defect's charge goes from +2 to 0. (+2/0) lies 0.47 eV above the valence-band top and 1.52 eV below the conduction-band bottom. It takes more than one electron at once, but there the charge +1 lies 0.04 eV higher, so near that a negative U isn't shown. No negative state was found to be stable in the gap.", "Counting from the valence-band top, the study from r²SCAN's energies, in HSE06's gap of 1.6 eV, has (+2/0) at 0.23 eV. That puts (+2/0) 1.33 eV below HSE06's conduction-band bottom.", "At a charge of +2, its 3 nearest Ag (at first 2.51 to 2.96 Å away) move by 0.1 to 0.3 Å outwards, its nearest Sc (at first 2.81 Å away) moves about 0.35 Å outwards, and its 2 nearest Ca (at first 2.95 Å away) move about 0.2 Å outwards. At a charge of 0, one Ag atom nearby moves 1.1 Å towards the site, and then has 3 S at 2.52 to 2.97 Å, 2 Ag at 2.72 Å and 1 Sc at 2.90 Å, while one other Ag atom moves 1.1 Å towards the site.", "No run was made at a negative charge, since the search stops where PBEsol shows no level of the defect's own for more electrons, so such a state isn't ruled out.", "The remark that a lower form exists rests on a run at a charge of +3, beyond the charges that were calculated here. So a further charge may be stable, but that doesn't show a lower form at any of these."]}, "run_times": {"this_property": ["Our DFT code, r²SCAN DFPT permittivity and Born charges with their ground state (12 atoms, 96 k-points, further k-points of its own for the field's response): 67 s on 16 vCPUs (AMD EPYC).", "Our DFT code, RPA@r²SCAN dielectric matrix at one q-point with its ground state (12 atoms, 2 k-points, 1,028 empty bands, 150 eV screening cutoff): 19 s on 16 vCPUs (AMD EPYC).", "Our DFT code, DD-RSH-CAM single point (12 atoms, 70 k-points): 1.8 min on 16 vCPUs (AMD EPYC).", "Our DFT code, DD-RSH-CAM's screened stand-in single point with band energies (12 atoms, 70 k-points, bands at 2 k-points): 2.3 min on 16 vCPUs (AMD EPYC).", "Our DFT code, r²SCAN single point (12 atoms, 36 k-points): 8 s on 4 vCPUs (AMD EPYC).", "Our DFT code, HSE06 single point with band energies (12 atoms, 70 k-points, bands at 2 k-points): 2.1 min on 16 vCPUs (AMD EPYC).", "Our DFT code, r²SCAN single point with band energies (12 atoms, 80 k-points, bands at 4 k-points): 8 s on 4 vCPUs (AMD EPYC).", "Our DFT code, r²SCAN DFPT Γ-point phonons, permittivity and Born charges with their ground state (12 atoms, 96 k-points, further k-points of its own for the field's response): 1.7 min on 16 vCPUs (AMD EPYC).", "pydefect, finite-size charge corrections, 11 runs: 2 to 4 s each on 4 vCPUs (AMD EPYC), summing to 28 s.", "Its runs, timed or not, include those on the perfect crystal, and the semilocal search for the defect's structures."]}}